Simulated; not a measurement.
{"formula": "Sr2RhN", "space_group": "P4/mmm", "property": "band gap", "method": {"name": "HSE06, without phonons or spin–orbit coupling", "program": "dft", "known_error": "In our tests HSE06 closed several narrow gaps, of up to 0.3 eV, and an optical one of 0.75 eV. A zero can also be false where the real crystal has a lower symmetry."}, "notes": ["The calculation keeps the crystal's symmetry, so it could miss a gap that needs orbitals or charges to order, or atoms to pair."], "structure": {"cell": {"a": 5.32, "c": 3.786}, "sites": [["Sr", "2e", 0, 0.5, 0.5], ["Rh", "1a", 0, 0, 0], ["N", "1b", 0, 0, 0.5]], "relaxed_in": "r²SCAN+rVV10", "starting_structure": "a calculated one from the Alexandria database"}, "values": {"band_gap_eV": 0.0}, "ground_state": {"method": "r²SCAN+rVV10", "program": "dft", "energy_above_hull_meV_per_atom": 37, "band_gap_eV": 0.0, "magnetic_order": "none"}, "run_times": {"this_property": ["HSE06 single point with band energies (4 atoms, 175 k-points, bands at 8 k-points): 16 s on 16 vCPUs (AMD EPYC).", "HSE06 single point (4 atoms, 175 k-points): 11 s on 16 vCPUs (AMD EPYC).", "Together these used 7.2 vCPU-minutes."]}}